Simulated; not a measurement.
{"material": "amorphous SiO₂/largely crystalline HfO₂ with an oxide layer of 75% W and 25% Ge", "family": "dipole layers between amorphous silica and largely crystalline hafnia", "design": {"dopant": "W", "codopant": "Ge", "share": 25}, "added_cations_1e14_per_cm2": {"Ge": 1.81, "W": 5.44}, "method": "Learned potentials made this structure. NEP89 quenched the two films, and PET-MAD relaxed them, and then, with every mass set to 25 u, melted the middle of the stack at 5000 K, held it at 3200 K for 4.5 ps, cooled it to 1400 K in 9 ps and then to 100 K, and relaxed it. r²SCAN at 500 eV (PAW, Γ point, dipole correction) then relaxed it for up to 12 steps, towards 0.12 eV/Å. Atoms tagged 0 stayed where the potentials put them, and those tagged 2 moved as one body. The undoped stacks' and crystalline oxides' values were calculated beforehand in the DFT code, with the same PAW files. A threshold shift is the vacuum step of a blank, which is the same stack with a layer of HfO₂, less this stack's.", "check_against_measurements": "This method missed its check: for six elements, differences between mean shifts were 0.32 V off, where 0.25 was allowed and predicting no change gives 0.44. That supports a large change's direction, and not its size. The other quantities are unchecked. No measured shift was compared for Ge. No measured shift was compared for W.", "limits": "There is no silicon channel, gate metal or fixed charge, and the layer was put at the interface by hand. The potentials have no explicit long-range electrostatics. PET-MAD's energies favour large dipoles more than r²SCAN's do, so it probably exaggerates differences between layers. The slab's free faces can set its gap. The melt's height is fixed by an assumed volume for each oxide, which the added thickness mostly repeats.", "note": "This is one small glass. Its step scatters from glass to glass by 0.6 to 1.2 V, depending on the layer, so only the mean of many is a prediction. A state's shares are as the DFT code divides it among the atoms, and another division would give other shares.", "zero_of_the_shifts": "The blank only adds HfO₂ to HfO₂, which should shift nothing, yet its vacuum step lies 0.26 ± 0.05 V from that of the stack with no layer, for an unknown cause. So the zero of these shifts is unsure by about that much, and those from the blank were mostly more negative than the measured ones.", "threshold_shift_of_all_cells_V": {"mean": -0.291, "standard_error": 0.09, "cells": 120, "mean_from_the_stack_with_no_layer": -0.028}, "r2SCAN": {"vacuum_step_hafnia_less_silica_eV": -1.953, "slab_gap_eV": 3.402, "highest_filled_state_shares": {"O": 0.94, "Si": 0.0, "Hf": 0.05, "W": 0.01, "Ge": 0.0}, "lowest_empty_state_shares": {"O": 0.37, "Si": 0.01, "Hf": 0.04, "W": 0.58, "Ge": 0.0}, "threshold_shift_V": 0.657, "largest_force_left_eV_per_angstrom": 0.055, "dopants": {"Ge": {"effective_coordination_number": 4.34, "oxygen_bond_angstrom": 1.802, "share_of_its_oxygens_on_Si": 0.11, "share_of_its_oxygens_on_Hf": 0.67}, "W": {"effective_coordination_number": 4.32, "oxygen_bond_angstrom": 1.819, "share_of_its_oxygens_on_Si": 0.11, "share_of_its_oxygens_on_Hf": 0.56}}, "Si_O_Si_bridges": 46, "oxygens_on_one_Si": 4, "O_O_bonds": 0}, "structure_from_the_learned_potentials": {"cell_angstrom": [10.5, 10.5, 30.0], "elements": "O O Si O O O O Si O O O Si O O O Si O Si Si O O O O O O O Si O Si Si O O O Si O O Si O Si O Si O O O O Si O O Si O Si O O O O Si O O Si O O Si Si O O Si Si O Si Si O O O O Hf O O O O O O O O O Hf Hf O Hf Hf O O Hf O Hf O O O Hf O Hf Hf O O O O O O Hf Hf O O O Hf Hf O O Hf O Hf O O Hf O O O Hf O O O O Hf Hf O Hf O O O Hf O O O O Hf Hf O O W O W O O O O O O O O O O O Ge O O W W O O O O W O W Ge O", "tags": "100010011000011001001011001001101010111110011001111100111000010011110011221211122212221211122112112121212221221112121211222212211112221121112121111111111111111111111111111111", "positions_angstrom": [[6.37, 9.076, 9.784], [10.329, 9.98, 5.373], [3.38, 1.358, 6.076], [6.757, 5.049, 8.27], [0.593, 9.31, 9.923], [6.169, 8.656, 5.573], [4.841, 9.188, 7.755], [3.312, 9.067, 11.559], [1.58, 0.218, 15.67], [3.032, 5.545, 5.148], [8.821, 7.913, 5.449], [7.364, 7.682, 6.116], [7.902, 3.769, 6.301], [8.353, 7.321, 9.982], [3.46, 2.014, 10.544], [0.332, 0.782, 6.192], [10.494, 8.426, 7.482], [4.239, 2.056, 9.103], [10.331, 9.633, 8.571], [9.469, 2.91, 8.297], [9.237, 4.168, 10.63], [4.723, 3.605, 8.897], [5.31, 6.065, 10.315], [5.36, 0.882, 9.278], [10.488, 4.592, 6.593], [1.016, 7.548, 5.182], [10.241, 3.413, 9.648], [3.54, 8.05, 5.81], [9.413, 3.357, 6.737], [5.474, 6.865, 11.762], [9.944, 2.247, 13.427], [0.295, 0.471, 7.795], [0.257, 2.238, 10.661], [10.304, 8.426, 5.851], [4.234, 7.845, 12.008], [1.853, 0.997, 5.756], [0.351, 9.173, 11.527], [6.821, 7.759, 12.0], [3.383, 1.546, 12.117], [7.469, 1.821, 14.833], [0.377, 1.685, 12.216], [9.912, 2.078, 5.869], [6.963, 6.157, 5.813], [6.707, 4.028, 10.765], [0.874, 4.466, 9.07], [3.625, 4.202, 5.914], [1.872, 6.428, 7.314], [1.807, 8.621, 11.958], [7.726, 8.523, 9.111], [3.681, 9.373, 10.001], [5.83, 4.681, 9.563], [0.035, 0.113, 12.155], [3.558, 1.579, 7.683], [3.666, 2.724, 5.225], [4.443, 2.188, 13.171], [5.041, 9.787, 9.22], [3.64, 10.457, 12.304], [4.324, 0.111, 5.609], [2.386, 6.914, 5.83], [5.187, 4.408, 6.282], [7.48, 7.823, 7.716], [8.339, 7.322, 11.601], [4.714, 9.126, 6.154], [2.556, 3.998, 7.138], [9.618, 8.228, 11.962], [8.025, 4.375, 11.659], [8.647, 2.821, 14.234], [1.909, 1.944, 12.636], [6.7, 4.818, 6.659], [1.29, 4.928, 7.55], [8.396, 5.847, 12.21], [8.75, 9.767, 8.953], [6.484, 5.754, 24.788], [1.234, 8.508, 23.027], [1.225, 6.452, 20.872], [1.226, 5.781, 22.836], [5.753, 7.747, 17.565], [1.4, 5.589, 16.573], [5.249, 7.666, 20.168], [4.738, 8.51, 23.015], [4.736, 0.535, 22.83], [6.484, 0.504, 24.783], [2.818, 4.626, 21.142], [2.982, 5.756, 24.781], [9.987, 9.628, 23.324], [8.232, 1.791, 24.42], [3.039, 7.222, 21.217], [8.233, 7.04, 24.417], [1.168, 3.357, 19.947], [2.45, 1.83, 20.655], [9.997, 9.776, 21.294], [4.734, 1.793, 24.414], [4.733, 3.259, 23.025], [3.406, 8.466, 19.623], [6.445, 4.887, 21.247], [9.984, 8.193, 24.852], [3.339, 6.555, 18.78], [8.443, 0.576, 20.711], [6.482, 8.196, 24.839], [4.555, 5.753, 20.687], [4.734, 7.045, 24.409], [5.37, 3.971, 14.824], [6.482, 2.945, 24.848], [7.012, 1.68, 19.956], [1.23, 3.256, 23.024], [9.981, 5.751, 24.788], [8.24, 8.505, 23.027], [5.214, 9.037, 15.982], [9.979, 4.375, 23.317], [9.98, 2.943, 24.845], [6.731, 9.817, 21.132], [9.744, 7.023, 20.582], [6.504, 9.056, 19.244], [2.98, 4.376, 23.317], [10.264, 1.72, 20.404], [2.987, 8.195, 24.838], [9.632, 7.858, 18.717], [9.987, 0.503, 24.796], [8.35, 5.488, 20.704], [1.239, 8.379, 19.592], [2.981, 2.944, 24.844], [2.987, 9.628, 23.313], [8.239, 0.529, 22.839], [4.735, 5.78, 22.832], [1.462, 0.429, 18.54], [1.232, 1.792, 24.416], [2.988, 0.504, 24.781], [4.055, 5.279, 16.506], [0.206, 8.719, 17.11], [10.457, 3.325, 18.18], [4.389, 1.09, 20.704], [6.484, 4.376, 23.319], [8.23, 3.252, 23.024], [1.231, 7.042, 24.416], [8.535, 9.559, 19.192], [8.12, 4.184, 19.187], [8.231, 5.779, 22.835], [1.132, 0.184, 20.621], [1.187, 5.362, 19.255], [10.144, 4.502, 21.177], [1.229, 0.533, 22.835], [2.54, 3.512, 18.336], [6.49, 9.628, 23.314], [6.332, 3.13, 18.674], [7.2, 4.974, 16.956], [4.747, 2.743, 19.794], [4.699, 2.204, 15.068], [2.988, 9.881, 21.15], [4.427, 5.598, 14.584], [6.957, 8.863, 14.881], [5.478, 5.105, 18.884], [4.556, 7.412, 15.004], [4.792, 0.32, 15.179], [2.88, 5.296, 13.985], [8.922, 0.166, 16.131], [8.352, 7.805, 17.04], [5.415, 5.784, 12.975], [3.155, 2.543, 15.636], [7.606, 6.948, 19.279], [3.274, 9.025, 17.275], [6.529, 6.216, 17.971], [9.188, 3.722, 15.54], [6.569, 10.18, 17.233], [2.628, 5.2, 17.687], [1.628, 9.841, 17.118], [5.719, 2.184, 16.817], [9.755, 8.34, 14.552], [8.07, 2.366, 17.594], [4.714, 10.137, 19.315], [8.597, 8.928, 15.649], [9.615, 5.824, 17.78], [9.104, 4.162, 17.392], [7.374, 1.165, 16.52], [7.86, 3.551, 13.028]]}, "structure_after_r2SCAN": {"cell_angstrom": [10.5, 10.5, 30.0], "elements": "O O Si O O O O Si O O O Si O O O Si O Si Si O O O O O O O Si O Si Si O O O Si O O Si O Si O Si O O O O Si O O Si O Si O O O O Si O O Si O O Si Si O O Si Si O Si Si O O O O Hf O O O O O O O O O Hf Hf O Hf Hf O O Hf O Hf O O O Hf O Hf Hf O O O O O O Hf Hf O O O Hf Hf O O Hf O Hf O O Hf O O O Hf O O O O Hf Hf O Hf O O O Hf O O O O Hf Hf O O W O W O O O O O O O O O O O Ge O O W W O O O O W O W Ge O", "tags": "100010011000011001001011001001101010111110011001111100111000010011110011221211122212221211122112112121212221221112121211222212211112221121112121111111111111111111111111111111", "positions_angstrom": [[6.394, 9.058, 9.789], [10.329, 9.98, 5.373], [3.38, 1.358, 6.076], [6.757, 5.049, 8.27], [0.646, 9.3, 9.886], [6.169, 8.656, 5.573], [4.841, 9.188, 7.755], [3.334, 8.983, 11.541], [1.869, 0.03, 15.452], [3.032, 5.545, 5.148], [8.821, 7.913, 5.449], [7.364, 7.682, 6.116], [7.902, 3.769, 6.301], [8.387, 7.285, 9.938], [3.502, 1.938, 10.51], [0.332, 0.782, 6.192], [10.494, 8.426, 7.482], [4.275, 2.039, 9.077], [10.331, 9.633, 8.571], [9.469, 2.91, 8.297], [9.293, 4.073, 10.654], [4.723, 3.605, 8.897], [5.308, 6.079, 10.246], [5.41, 0.873, 9.234], [10.488, 4.592, 6.593], [1.016, 7.548, 5.182], [10.287, 3.377, 9.626], [3.54, 8.05, 5.81], [9.413, 3.357, 6.737], [5.532, 6.839, 11.695], [10.005, 2.199, 13.248], [0.295, 0.471, 7.795], [0.362, 2.165, 10.557], [10.304, 8.426, 5.851], [4.305, 7.809, 12.027], [1.853, 0.997, 5.756], [0.433, 9.112, 11.481], [6.873, 7.732, 11.948], [3.434, 1.483, 12.077], [7.629, 1.681, 14.683], [0.51, 1.649, 12.113], [9.912, 2.078, 5.869], [6.963, 6.157, 5.813], [6.744, 4.052, 10.74], [0.887, 4.467, 9.069], [3.625, 4.202, 5.914], [1.872, 6.428, 7.314], [1.847, 8.437, 11.872], [7.745, 8.51, 9.107], [3.737, 9.347, 10.01], [5.836, 4.677, 9.548], [0.264, 0.061, 12.136], [3.558, 1.579, 7.683], [3.666, 2.724, 5.225], [4.605, 2.043, 13.054], [5.078, 9.778, 9.212], [3.535, 10.383, 12.31], [4.324, 0.111, 5.609], [2.386, 6.914, 5.83], [5.187, 4.408, 6.282], [7.48, 7.823, 7.716], [8.39, 7.304, 11.552], [4.714, 9.126, 6.154], [2.556, 3.998, 7.138], [9.624, 8.269, 11.901], [8.071, 4.364, 11.635], [8.756, 2.742, 14.103], [2.003, 2.012, 12.598], [6.7, 4.818, 6.659], [1.29, 4.928, 7.55], [8.488, 5.836, 12.164], [8.762, 9.761, 8.979], [6.8, 5.569, 24.574], [1.55, 8.323, 22.814], [1.538, 6.27, 20.67], [1.542, 5.595, 22.622], [6.031, 7.577, 17.379], [1.656, 5.412, 16.396], [5.54, 7.477, 19.957], [5.054, 8.325, 22.802], [5.053, 0.35, 22.617], [6.8, 0.319, 24.57], [3.118, 4.451, 20.937], [3.298, 5.57, 24.568], [10.303, 9.443, 23.111], [8.548, 1.606, 24.206], [3.343, 7.046, 21.01], [8.549, 6.855, 24.204], [1.477, 3.155, 19.735], [2.753, 1.639, 20.448], [10.304, 9.594, 21.084], [5.05, 1.608, 24.2], [5.049, 3.073, 22.811], [3.712, 8.282, 19.403], [6.762, 4.701, 21.042], [10.3, 8.008, 24.638], [3.615, 6.374, 18.585], [8.756, 0.397, 20.495], [6.798, 8.01, 24.626], [4.858, 5.576, 20.488], [5.05, 6.86, 24.195], [5.596, 3.804, 14.668], [6.798, 2.76, 24.635], [7.212, 1.424, 19.785], [1.546, 3.071, 22.811], [10.297, 5.566, 24.574], [8.556, 8.32, 22.813], [5.48, 8.857, 15.796], [10.295, 4.19, 23.104], [10.297, 2.758, 24.631], [7.05, 9.593, 20.943], [10.06, 6.844, 20.388], [6.808, 8.883, 19.052], [3.296, 4.191, 23.104], [10.553, 1.525, 20.204], [3.303, 8.009, 24.625], [9.934, 7.687, 18.526], [10.303, 0.317, 24.583], [8.669, 5.311, 20.499], [1.544, 8.216, 19.381], [3.297, 2.759, 24.631], [3.303, 9.442, 23.1], [8.556, 0.344, 22.626], [5.051, 5.595, 22.618], [1.754, 0.278, 18.325], [1.548, 1.606, 24.203], [3.304, 0.318, 24.568], [4.328, 5.106, 16.363], [0.472, 8.566, 16.917], [10.722, 3.137, 17.997], [4.72, 0.906, 20.49], [6.8, 4.191, 23.105], [8.546, 3.066, 22.811], [1.547, 6.857, 24.202], [8.834, 9.398, 18.995], [8.389, 3.98, 19.016], [8.547, 5.594, 22.622], [1.445, -0.003, 20.408], [1.489, 5.169, 19.061], [10.454, 4.31, 20.965], [1.545, 0.348, 22.622], [2.809, 3.304, 18.127], [6.806, 9.442, 23.1], [6.585, 2.944, 18.514], [7.493, 4.828, 16.768], [5.007, 2.606, 19.636], [4.952, 2.032, 14.932], [3.304, 9.703, 20.938], [4.64, 5.426, 14.448], [7.226, 8.645, 14.708], [5.773, 4.932, 18.696], [4.764, 7.241, 14.869], [5.086, 0.153, 15.009], [3.086, 5.132, 13.868], [9.165, 0.018, 15.914], [8.626, 7.658, 16.888], [5.577, 5.676, 12.831], [3.417, 2.329, 15.547], [7.895, 6.769, 19.101], [3.55, 8.857, 17.087], [6.811, 6.054, 17.79], [9.395, 3.567, 15.401], [6.846, 10.001, 17.049], [2.88, 5.012, 17.511], [1.907, 9.675, 16.912], [5.967, 2.013, 16.692], [10.035, 8.149, 14.411], [8.337, 2.17, 17.447], [5.021, 9.954, 19.104], [8.863, 8.759, 15.477], [9.89, 5.647, 17.658], [9.36, 3.991, 17.245], [7.624, 0.996, 16.354], [7.906, 3.553, 13.01]]}, "run_times": ["melt and quench of 2 cells with the learned potential PET-MAD, 64 runs (174 atoms): 2,269 to 6,109 s each on 4 vCPUs (AMD EPYC, Intel Xeon).", "r²SCAN relaxation, 127 runs (174 atoms): 127 to 1,361 s each on 16 vCPUs (AMD EPYC, Intel Xeon).", "HSE06 single point, 4 runs (174 atoms): 421 to 807 s each on 16 vCPUs (AMD EPYC, Intel Xeon)."]}